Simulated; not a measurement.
{"formula": "K2Sn(SH)6", "space_group": "R-3", "property": "relaxed structure and formation energy", "method": {"name": "r²SCAN+rVV10", "program": "dft", "known_error": "On layered crystals in our tests, it missed measured formation enthalpies by 0.08 eV per atom and volumes by 1.9% on average. Its competing phases and elements may have used any of our builds. Put on one zero, their energies agreed within 0.13 meV per atom in nine of ten, but about one magnetic run in fifty ended in another state."}, "notes": ["The values with spin–orbit coupling rest on a further run, with no atom moved. All the others leave it out.", "The hull is built from a list of measured and predicted phases of these elements, in the same method. Most of those were relaxed by a learned potential and then loosely by DFT, which in a few left the potential's cell as it was.", "The formation energy leaves out zero-point energy, which matters with so much hydrogen.", "Our list of phases has no other structure of this formula, so none was compared.", "The gap in r²SCAN+rVV10 is typically 20 to 30% too narrow, by our tests."], "structure": {"cell": {"a": 7.689, "c": 16.653}, "sites": [["K", "6c", 0, 0, 0.2686], ["Sn", "3a", 0, 0, 0], ["H", "18f", 0.0046, 0.4461, 0.7969], ["S", "18f", 0.0183, 0.5892, 0.7457]], "relaxed_in": "r²SCAN+rVV10", "before_relaxation": {"source": "a calculated one, made by putting other elements into a structure from the Materials Project or the Crystallography Open Database and relaxing it with the learned potential PET-OMat", "space_group": "R-3", "cell": {"a": 8.208, "c": 16.126}, "sites": [["K", "6c", 0, 0, 0.2819], ["Sn", "3a", 0, 0, 0], ["H", "18f", 0.0153, 0.4604, 0.7988], ["S", "18f", 0.0372, 0.604, 0.749]]}}, "values": {"formation_energy_eV_per_atom": -0.563, "energy_above_hull_meV_per_atom": 0, "cohesive_energy_eV_per_atom": 3.08, "band_gap_eV": 2.47, "gap_is_direct": false, "least_direct_gap_eV": 2.52, "density_g_per_cm3": 2.31, "volume_Å3_per_atom": 18.95, "magnetic_order": "none", "formation_energy_with_spin_orbit_eV_per_atom": -0.562, "band_gap_with_spin_orbit_eV": 2.47, "least_direct_gap_with_spin_orbit_eV": 2.52, "dimensions_of_bonding": 2, "is_polar": false, "nearest_neighbours_Å": {"H–S": 1.35, "Sn–S": 2.55, "K–S": 3.24}, "neighbours": {"K": "9 S (3 at 3.24, 3 at 3.41 and 3 at 3.84 Å) [3 more S at 4.47 Å]", "Sn": "6 S at 2.55 Å [SnS₆ octahedron, angles 84 to 96°]", "H": "1 S at 1.35 Å, facing 1 S at 2.49 Å (S–H···S 159°)", "S": "1 H at 1.35 Å, 1 Sn at 2.55 Å and 3 K (1 at 3.24, 1 at 3.41 and 1 at 3.84 Å)"}, "lowest_mixture_of_other_formulas": [{"formula": "H2S", "space_group": "Pbcm", "share_of_atoms": 0.5, "formation_energy_eV_per_atom": -0.175, "structure_is_from": "the Materials Project"}, {"formula": "K2Sn2S5", "space_group": "C2/c", "share_of_atoms": 0.3, "formation_energy_eV_per_atom": -0.933, "structure_is_from": "the Materials Project"}, {"formula": "KSH", "space_group": "P2_1/m", "share_of_atoms": 0.2, "formation_energy_eV_per_atom": -0.92, "structure_is_from": "the Materials Project"}], "energy_above_that_mixture_meV_per_atom": -11}, "notes_on_the_results": {"notes": ["DFT reaches this structure both by itself and after a learned potential has taken the relaxation's first steps. No distortion of lower symmetry was looked for, except any that an order of spins or orbitals brings, so the crystal may be unstable against one.", "The strongest bonds, judged by their lengths, form layers, and the shortest contact between those is H–S at 2.49 Å. Between atoms other than H it is S–S at 3.79 Å.", "The formation energy is relative to bcc K, grey Sn, H₂ molecules and orthorhombic S₈.", "No moments survive from a start with parallel spins.", "The band gap is indirect, from a point near k = (0.22, −0.06, 0.11) to Γ. At their nearest, the two edges' k-points lie 0.19 Å⁻¹ apart. The least direct gap lies at Γ. Here k is in the reciprocal axes of the conventional cell."]}, "run_times": {"relaxation_and_ground_state": ["The learned potential PET-MAD, first guess at the structure, which DFT may not use (15 atoms): 17 s on 4 vCPUs (Intel Xeon).", "r²SCAN+rVV10 single point, 3 runs (15 atoms): from 6 s (3×3×3 k-mesh) to 10 s (50 k-points, spin-polarised) on 4 vCPUs (AMD EPYC), summing to 23 s.", "r²SCAN+rVV10 relaxation, 4 runs (15 atoms): from 7 s (3×3×3 k-mesh, 6 steps) to 17 s (3×3×3 k-mesh, 5 steps) on 16 vCPUs (AMD EPYC), summing to 40 s.", "r²SCAN+rVV10 single point with band energies (15 atoms, 50 k-points, bands at 41 k-points): 5 s on 16 vCPUs (AMD EPYC).", "r²SCAN+rVV10 single point with band energies (15 atoms, 50 k-points, bands at 18 k-points): 10 s on 4 vCPUs (AMD EPYC).", "r²SCAN+rVV10+SOC single point with band energies (15 atoms, 3×3×3 k-mesh, bands at 9 k-points): 6 s on 16 vCPUs (AMD EPYC).", "Together these used 17 vCPU-minutes."]}}